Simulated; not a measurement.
{"material": "amorphous Ta₀.₉Al₀.₁O₂.₀₆N₀.₂₃ on GaN", "family": "amorphous insulators on GaN and silicon carbide", "design": {"channel": "GaN", "host": "Ta", "guest": "Al", "share": 0.1, "nitrogen": 0.1}, "what": "one periodic stack of amorphous Ta₀.₉Al₀.₁O₂.₀₆N₀.₂₃ and GaN(0001), with two interfaces", "formula": "Al3Ga120Ta29H18N128O74", "method": "Quenched from the melt with the learned potential PET-MAD, and partly relaxed in r²SCAN with the channel's inner planes held. The barriers use this stack's line-up, HSE06 edges for the channel, and dielectric-dependent PBE0 edges for the vibrating glass. The channel is two mirrored halves, whose backs are capped with hydrogen and face each other across a gap.", "check_against_measurements": {"summary": "Barriers for holes were compared with 18 photoemission values from three groups, mostly of simple oxides on GaN. A change of insulator within one group's values was 0.63 eV off, against 1.03 eV for predicting no change, but among the metal oxides alone it was hardly better than predicting no change. Barriers for electrons failed the same check (1.6 eV off, no better than no change), and oxynitrides, the interface's own dipole and the other properties are unchecked.", "properties": {"barrier for holes": {"bar": "missed, with an error in a change of 0.63 eV, where 0.5 was allowed and predicting no change gives 1.03", "least_change_taken_as_resolved": "0.65 eV"}}, "failed": {"barrier for electrons": "an error in a change of 1.63 eV, against a bar of 0.50 and 1.60 for predicting no change"}}, "known_limit": "Against 12 measured cases on GaN and SiC, ten of this method's conduction edges were within about 0.8 eV, as often high as low. MgO's was about 3 eV too low, and that of an oxide of Al and Ti 1.5 eV too high. So a change in the barrier for electrons between insulators was no better than predicting none.", "caveats": ["By our own rule, a cell is partly crystallised if its cations' strongest Bragg peak is over half a perfect crystal's. Glassy ones have 0.15 to 0.4 of it, and some lie between.", "The hybrid's gaps of these glasses can miss those of real films by about 2 eV either way. Silica's is 9.9 eV against a measured 8.9 (Afanas'ev and Stesmans, 2000), and MgO's barriers on GaN are 2.3 eV for holes and 0.1 for electrons, against a measured 1.2 and 2.8 (Supardan and colleagues, 2019)."], "against_photoemission": "This very pair wasn't compared. In the check's Ta₂O₅ on GaN, the insulator's conduction edge over the channel's valence edge is 0.78 eV above one group's measured value, and the barrier for holes is 0.44 eV above one group's measured value. Nitrogen moves the valence edge, and this design may miss by another amount.", "quench_ps": 13.8, "partly_crystallised": false, "strongest_bragg_peak_of_the_cations": 0.369, "barriers_ev": {"electrons": 1.184, "holes": 0.621}, "r2scan_gap_at_one_k_point_ev": 2.062, "largest_force_left_ev_angstrom": 0.165, "structure_from_learned_potential": {"lattice_angstrom": [[9.567, 5.524, 0.0], [-9.567, 5.524, 0.0], [0.0, 0.0, 46.728]], "sites_fractional": [["Ga", 0.0014, 0.5044, 0.5992], ["Ga", 0.1639, 0.8361, 0.6016], ["Ga", 0.0019, 0.0068, 0.5988], ["Ga", 0.1696, 0.3395, 0.6022], ["Ga", 0.3342, 0.678, 0.5998], ["Ga", 0.3317, 0.171, 0.6005], ["Ga", 0.501, 0.503, 0.5932], ["Ga", 0.6747, 0.8401, 0.6026], ["Ga", 0.4984, 0.0072, 0.6022], ["Ga", 0.6662, 0.3369, 0.6013], ["Ga", 0.8366, 0.6685, 0.5974], ["Ga", 0.8317, 0.1681, 0.5988], ["N", 0.1686, 0.673, 0.5859], ["N", 0.3302, 0.0027, 0.5871], ["N", 0.1692, 0.176, 0.5866], ["N", 0.3353, 0.5086, 0.5872], ["N", 0.5062, 0.8413, 0.5888], ["N", 0.5001, 0.3366, 0.5857], ["N", 0.6678, 0.6712, 0.5869], ["N", 0.8332, 0.0018, 0.5853], ["N", 0.6641, 0.1698, 0.587], ["N", 0.8316, 0.4977, 0.5855], ["N", 0.002, 0.8395, 0.5861], ["N", 0.003, 0.3366, 0.5875], ["Ga", 0.1668, 0.668, 0.5446], ["Ga", 0.3327, 0.9997, 0.5454], ["Ga", 0.1673, 0.1682, 0.545], ["Ga", 0.3315, 0.5007, 0.5443], ["Ga", 0.5019, 0.8355, 0.5459], ["Ga", 0.5002, 0.3318, 0.544], ["Ga", 0.6683, 0.6693, 0.5441], ["Ga", 0.8331, 0.9998, 0.5444], ["Ga", 0.6657, 0.1667, 0.5452], ["Ga", 0.8326, 0.4984, 0.5444], ["Ga", 0.0017, 0.8349, 0.5446], ["Ga", 0.0006, 0.3335, 0.5452], ["N", 0.0, 0.5, 0.5312], ["N", 0.1667, 0.8333, 0.5312], ["N", 0.0, 0.0, 0.5312], ["N", 0.1667, 0.3333, 0.5312], ["N", 0.3333, 0.6667, 0.5312], ["N", 0.3333, 0.1667, 0.5312], ["N", 0.5, 0.5, 0.5312], ["N", 0.6667, 0.8333, 0.5312], ["N", 0.5, 0.0, 0.5312], ["N", 0.6667, 0.3333, 0.5312], ["N", 0.8333, 0.6667, 0.5312], ["N", 0.8333, 0.1667, 0.5312], ["Ga", 0.0, 0.5, 0.4893], ["Ga", 0.1667, 0.8333, 0.4893], ["Ga", 0.0, 0.0, 0.4893], ["Ga", 0.1667, 0.3333, 0.4893], ["Ga", 0.3333, 0.6667, 0.4893], ["Ga", 0.3333, 0.1667, 0.4893], ["Ga", 0.5, 0.5, 0.4893], ["Ga", 0.6667, 0.8333, 0.4893], ["Ga", 0.5, 0.0, 0.4893], ["Ga", 0.6667, 0.3333, 0.4893], ["Ga", 0.8333, 0.6667, 0.4893], ["Ga", 0.8333, 0.1667, 0.4893], ["N", 0.1667, 0.6667, 0.4756], ["N", 0.3333, 1.0, 0.4756], ["N", 0.1667, 0.1667, 0.4756], ["N", 0.3333, 0.5, 0.4756], ["N", 0.5, 0.8333, 0.4756], ["N", 0.5, 0.3333, 0.4756], ["N", 0.6667, 0.6667, 0.4756], ["N", 0.8333, 1.0, 0.4756], ["N", 0.6667, 0.1667, 0.4756], ["N", 0.8333, 0.5, 0.4756], ["N", 0.0, 0.8333, 0.4756], ["N", 1.0, 0.3333, 0.4756], ["Ga", 0.1667, 0.6667, 0.4337], ["Ga", 0.3333, 1.0, 0.4337], ["Ga", 0.1667, 0.1667, 0.4337], ["Ga", 0.3333, 0.5, 0.4337], ["Ga", 0.5, 0.8333, 0.4337], ["Ga", 0.5, 0.3333, 0.4337], ["Ga", 0.6667, 0.6667, 0.4337], ["Ga", 0.8333, 1.0, 0.4337], ["Ga", 0.6667, 0.1667, 0.4337], ["Ga", 0.8333, 0.5, 0.4337], ["Ga", 0.0, 0.8333, 0.4337], ["Ga", 1.0, 0.3333, 0.4337], ["N", 0.0, 0.5, 0.42], ["N", 0.1667, 0.8333, 0.42], ["N", 0.0, 0.0, 0.42], ["N", 0.1667, 0.3333, 0.42], ["N", 0.3333, 0.6667, 0.42], ["N", 0.3333, 0.1667, 0.42], ["N", 0.5, 0.5, 0.42], ["N", 0.6667, 0.8333, 0.42], ["N", 0.5, 0.0, 0.42], ["N", 0.6667, 0.3333, 0.42], ["N", 0.8333, 0.6667, 0.42], ["N", 0.8333, 0.1667, 0.42], ["Ga", 0.0, 0.5, 0.3781], ["Ga", 0.1667, 0.8333, 0.3781], ["Ga", 0.0, 0.0, 0.3781], ["Ga", 0.1667, 0.3333, 0.3781], ["Ga", 0.3333, 0.6667, 0.3781], ["Ga", 0.3333, 0.1667, 0.3781], ["Ga", 0.5, 0.5, 0.3781], ["Ga", 0.6667, 0.8333, 0.3781], ["Ga", 0.5, 0.0, 0.3781], ["Ga", 0.6667, 0.3333, 0.3781], ["Ga", 0.8333, 0.6667, 0.3781], ["Ga", 0.8333, 0.1667, 0.3781], ["N", 0.1667, 0.6667, 0.3644], ["N", 0.3333, 1.0, 0.3644], ["N", 0.1667, 0.1667, 0.3644], ["N", 0.3333, 0.5, 0.3644], ["N", 0.5, 0.8333, 0.3644], ["N", 0.5, 0.3333, 0.3644], ["N", 0.6667, 0.6667, 0.3644], ["N", 0.8333, 1.0, 0.3644], ["N", 0.6667, 0.1667, 0.3644], ["N", 0.8333, 0.5, 0.3644], ["N", 0.0, 0.8333, 0.3644], ["N", 1.0, 0.3333, 0.3644], ["H", 0.3333, 1.0, 0.3426], ["H", 0.1667, 0.1667, 0.3426], ["H", 0.3333, 0.5, 0.3426], ["H", 0.5, 0.8333, 0.3426], ["H", 0.6667, 0.6667, 0.3426], ["H", 0.6667, 0.1667, 0.3426], ["H", 0.8333, 0.5, 0.3426], ["H", 0.0, 0.8333, 0.3426], ["H", 1.0, 0.3333, 0.3426], ["Ga", 0.0002, 0.4988, 0.9934], ["Ga", 0.1681, 0.8324, 0.9991], ["Ga", 0.003, 0.9995, 0.0019], ["Ga", 0.1655, 0.3283, 0.9996], ["Ga", 0.3271, 0.6605, 0.9992], ["Ga", 0.3357, 0.1674, 0.0034], ["Ga", 0.4998, 0.4993, 0.0007], ["Ga", 0.6594, 0.8267, 0.9997], ["Ga", 0.4983, 0.9965, 0.002], ["Ga", 0.6653, 0.329, 0.0034], ["Ga", 0.8361, 0.6695, 0.001], ["Ga", 0.8321, 0.1633, 0.0018], ["N", 0.1615, 0.6625, 0.0124], ["N", 0.3315, 0.9978, 0.0143], ["N", 0.1668, 0.1671, 0.0152], ["N", 0.3311, 0.4957, 0.0133], ["N", 0.4934, 0.8269, 0.0143], ["N", 0.502, 0.3357, 0.0156], ["N", 0.6668, 0.6642, 0.014], ["N", 0.8307, 0.9934, 0.0131], ["N", 0.6661, 0.1632, 0.0159], ["N", 0.8367, 0.4996, 0.0119], ["N", 0.0043, 0.8339, 0.0148], ["N", 0.001, 0.3345, 0.0121], ["Ga", 0.1653, 0.6656, 0.0544], ["Ga", 0.3326, 0.9988, 0.0559], ["Ga", 0.1665, 0.1674, 0.0563], ["Ga", 0.333, 0.4996, 0.0553], ["Ga", 0.4988, 0.8319, 0.0556], ["Ga", 0.5005, 0.3344, 0.0566], ["Ga", 0.6669, 0.6665, 0.0556], ["Ga", 0.8326, 0.9986, 0.0554], ["Ga", 0.6665, 0.1659, 0.0567], ["Ga", 0.8357, 0.5006, 0.0547], ["Ga", 0.0015, 0.8336, 0.0559], ["Ga", 0.0008, 0.3351, 0.0545], ["N", 0.0, 0.5, 0.0693], ["N", 0.1667, 0.8333, 0.0693], ["N", 0.0, 0.0, 0.0693], ["N", 0.1667, 0.3333, 0.0693], ["N", 0.3333, 0.6667, 0.0693], ["N", 0.3333, 0.1667, 0.0693], ["N", 0.5, 0.5, 0.0693], ["N", 0.6667, 0.8333, 0.0693], ["N", 0.5, 0.0, 0.0693], ["N", 0.6667, 0.3333, 0.0693], ["N", 0.8333, 0.6667, 0.0693], ["N", 0.8333, 0.1667, 0.0693], ["Ga", 0.0, 0.5, 0.1112], ["Ga", 0.1667, 0.8333, 0.1112], ["Ga", 0.0, 0.0, 0.1112], ["Ga", 0.1667, 0.3333, 0.1112], ["Ga", 0.3333, 0.6667, 0.1112], ["Ga", 0.3333, 0.1667, 0.1112], ["Ga", 0.5, 0.5, 0.1112], ["Ga", 0.6667, 0.8333, 0.1112], ["Ga", 0.5, 0.0, 0.1112], ["Ga", 0.6667, 0.3333, 0.1112], ["Ga", 0.8333, 0.6667, 0.1112], ["Ga", 0.8333, 0.1667, 0.1112], ["N", 0.1667, 0.6667, 0.1249], ["N", 0.3333, 1.0, 0.1249], ["N", 0.1667, 0.1667, 0.1249], ["N", 0.3333, 0.5, 0.1249], ["N", 0.5, 0.8333, 0.1249], ["N", 0.5, 0.3333, 0.1249], ["N", 0.6667, 0.6667, 0.1249], ["N", 0.8333, 1.0, 0.1249], ["N", 0.6667, 0.1667, 0.1249], ["N", 0.8333, 0.5, 0.1249], ["N", 0.0, 0.8333, 0.1249], ["N", 1.0, 0.3333, 0.1249], ["Ga", 0.1667, 0.6667, 0.1667], ["Ga", 0.3333, 1.0, 0.1667], ["Ga", 0.1667, 0.1667, 0.1667], ["Ga", 0.3333, 0.5, 0.1667], ["Ga", 0.5, 0.8333, 0.1667], ["Ga", 0.5, 0.3333, 0.1667], ["Ga", 0.6667, 0.6667, 0.1667], ["Ga", 0.8333, 1.0, 0.1667], ["Ga", 0.6667, 0.1667, 0.1667], ["Ga", 0.8333, 0.5, 0.1667], ["Ga", 0.0, 0.8333, 0.1667], ["Ga", 1.0, 0.3333, 0.1667], ["N", 0.0, 0.5, 0.1804], ["N", 0.1667, 0.8333, 0.1804], ["N", 0.0, 0.0, 0.1804], ["N", 0.1667, 0.3333, 0.1804], ["N", 0.3333, 0.6667, 0.1804], ["N", 0.3333, 0.1667, 0.1804], ["N", 0.5, 0.5, 0.1804], ["N", 0.6667, 0.8333, 0.1804], ["N", 0.5, 0.0, 0.1804], ["N", 0.6667, 0.3333, 0.1804], ["N", 0.8333, 0.6667, 0.1804], ["N", 0.8333, 0.1667, 0.1804], ["Ga", 0.0, 0.5, 0.2223], ["Ga", 0.1667, 0.8333, 0.2223], ["Ga", 0.0, 0.0, 0.2223], ["Ga", 0.1667, 0.3333, 0.2223], ["Ga", 0.3333, 0.6667, 0.2223], ["Ga", 0.3333, 0.1667, 0.2223], ["Ga", 0.5, 0.5, 0.2223], ["Ga", 0.6667, 0.8333, 0.2223], ["Ga", 0.5, 0.0, 0.2223], ["Ga", 0.6667, 0.3333, 0.2223], ["Ga", 0.8333, 0.6667, 0.2223], ["Ga", 0.8333, 0.1667, 0.2223], ["N", 0.1667, 0.6667, 0.236], ["N", 0.3333, 1.0, 0.236], ["N", 0.1667, 0.1667, 0.236], ["N", 0.3333, 0.5, 0.236], ["N", 0.5, 0.8333, 0.236], ["N", 0.5, 0.3333, 0.236], ["N", 0.6667, 0.6667, 0.236], ["N", 0.8333, 1.0, 0.236], ["N", 0.6667, 0.1667, 0.236], ["N", 0.8333, 0.5, 0.236], ["N", 0.0, 0.8333, 0.236], ["N", 1.0, 0.3333, 0.236], ["H", 0.3333, 1.0, 0.2578], ["H", 0.1667, 0.1667, 0.2578], ["H", 0.3333, 0.5, 0.2578], ["H", 0.5, 0.8333, 0.2578], ["H", 0.6667, 0.6667, 0.2578], ["H", 0.6667, 0.1667, 0.2578], ["H", 0.8333, 0.5, 0.2578], ["H", 0.0, 0.8333, 0.2578], ["H", 1.0, 0.3333, 0.2578], ["O", 0.8637, 0.0442, 0.8759], ["O", 0.5775, 0.6421, 0.7909], ["O", 0.8537, 0.6548, 0.6352], ["O", 0.7281, 0.8933, 0.6937], ["Ta", 0.6585, 0.1442, 0.9418], ["O", 0.7199, 0.8475, 0.6415], ["O", 0.183, 0.5144, 0.7531], ["O", 0.0162, 0.5338, 0.6375], ["Ta", 0.1377, 0.4375, 0.9323], ["Ta", 0.481, 0.2161, 0.6655], ["Ta", 0.3413, 0.0978, 0.8934], ["O", 0.3426, 0.3612, 0.7411], ["O", 0.3277, 0.1628, 0.7969], ["Al", 0.042, 0.5699, 0.8661], ["Ta", 0.678, 0.7055, 0.6868], ["O", 0.4846, 0.0804, 0.8715], ["N", 0.6105, 0.6169, 0.7227], ["O", 0.5023, 0.1779, 0.9205], ["O", 0.3276, 0.6952, 0.6407], ["O", 0.2192, 0.5394, 0.6976], ["O", 0.211, 0.3946, 0.641], ["O", 0.6991, 0.5278, 0.8302], ["N", 0.2806, 0.8962, 0.8971], ["O", 0.0106, 0.7173, 0.9164], ["Ta", 0.8073, 0.4393, 0.7626], ["O", 0.605, 0.6992, 0.9043], ["O", 0.869, 0.724, 0.9633], ["O", 0.3164, 0.5, 0.9171], ["O", 0.6316, 0.2991, 0.9644], ["O", 0.8047, 0.1565, 0.9633], ["O", 0.1881, 0.3131, 0.795], ["O", 0.5535, 0.826, 0.7567], ["Ta", 0.3113, 0.5496, 0.6638], ["O", 0.3319, 0.0399, 0.6853], ["O", 0.8759, 0.5023, 0.8814], ["N", 0.4363, 0.8525, 0.696], ["O", 0.05, 0.021, 0.9632], ["N", 0.0116, 0.5007, 0.9517], ["O", 0.7015, 0.0652, 0.7301], ["Ta", 0.3226, 0.8847, 0.6696], ["O", 0.8016, 0.2076, 0.8469], ["O", 0.1479, 0.8153, 0.6416], ["Ta", 0.8643, 0.498, 0.9202], ["Ta", 0.504, 0.1783, 0.7829], ["N", 0.5126, 0.0635, 0.8126], ["O", 0.3448, 0.2044, 0.9651], ["O", 0.0354, 0.2988, 0.9043], ["Ta", 0.8743, 0.6786, 0.8243], ["O", 0.9808, 0.0404, 0.6935], ["O", 0.5847, 0.8589, 0.8637], ["O", 0.855, 0.8045, 0.799], ["Ta", 0.5394, 0.4297, 0.7304], ["N", 0.729, 0.2644, 0.7854], ["O", 0.1616, 0.0313, 0.9174], ["Ta", 0.5102, 0.3454, 0.9398], ["O", 0.7901, 0.3067, 0.9192], ["O", 0.8144, 0.1385, 0.6372], ["O", 0.4218, 0.412, 0.8277], ["Ta", 0.9908, 0.8559, 0.9368], ["O", 0.1389, 0.7305, 0.6906], ["Al", 0.5692, 0.4923, 0.8048], ["Ta", 0.7057, 0.8227, 0.7794], ["O", 0.1532, 0.3016, 0.958], ["O", 0.2928, 0.1523, 0.8586], ["O", 0.8917, 0.4693, 0.6843], ["N", 0.5868, 0.3956, 0.7729], ["O", 0.3453, 0.1987, 0.6387], ["O", 0.0331, 0.6903, 0.8427], ["O", 0.4935, 0.4925, 0.96], ["Ta", 0.7514, 0.8516, 0.8805], ["O", 0.0931, 0.2053, 0.8439], ["O", 0.6024, 0.7807, 0.9628], ["O", 0.7344, 0.9775, 0.8015], ["O", 0.8291, 0.9016, 0.7475], ["O", 0.4566, 0.0078, 0.6408], ["O", 0.6145, 0.1903, 0.6897], ["Ta", 0.9733, 0.6424, 0.6614], ["O", 0.9902, 0.6023, 0.7423], ["O", 0.8387, 0.6964, 0.6853], ["O", 0.8748, 0.1864, 0.6895], ["O", 0.8237, 0.7774, 0.8558], ["Ta", 0.9755, 0.2446, 0.8651], ["O", 0.3496, 0.2768, 0.9149], ["Ta", 0.4898, 0.9238, 0.8872], ["O", 0.8832, 0.3425, 0.7391], ["Ta", 0.2682, 0.2411, 0.8258], ["O", 0.4805, 0.3433, 0.693], ["O", 0.1755, 0.8372, 0.9588], ["O", 0.4987, 0.589, 0.6659], ["Ta", 0.1584, 0.6452, 0.7273], ["O", 0.0552, 0.4311, 0.8526], ["Ta", 0.2223, 0.7558, 0.9258], ["Ta", 0.8723, 0.0528, 0.7226], ["O", 0.8857, 0.5725, 0.7921], ["O", 0.4694, 0.0792, 0.7491], ["Ta", 0.7026, 0.126, 0.813], ["O", 0.6868, 0.4854, 0.9239], ["O", 0.0225, 0.1941, 0.7448], ["O", 0.7052, 0.4079, 0.7256], ["O", 0.5074, 0.0075, 0.9633], ["Al", 0.1971, 0.1686, 0.9435], ["Ta", 0.4993, 0.9282, 0.7329], ["Ta", 0.4796, 0.6636, 0.9342], ["O", 0.0035, 0.0371, 0.6373], ["Ta", 0.7977, 0.2976, 0.7026], ["O", 0.6452, 0.0267, 0.9107], ["Ta", 0.8598, 0.0258, 0.6593], ["Ta", 0.1847, 0.3503, 0.7573], ["N", 0.4113, 0.7828, 0.9185], ["O", 0.8639, 0.8715, 0.9143], ["O", 0.2921, 0.8011, 0.7455], ["O", 0.6294, 0.3223, 0.6396], ["O", 0.2925, 0.6174, 0.9604], ["O", 0.135, 0.5874, 0.9008]]}, "structure_after_r2scan": {"lattice_angstrom": [[9.567, 5.524, 0.0], [-9.567, 5.524, 0.0], [0.0, 0.0, 46.728]], "sites_fractional": [["Ga", 0.9996, 0.5004, 0.5993], ["Ga", 0.1619, 0.8312, 0.602], ["Ga", 0.0011, 0.0041, 0.5991], ["Ga", 0.1772, 0.3443, 0.6043], ["Ga", 0.3337, 0.6736, 0.6005], ["Ga", 0.3303, 0.1663, 0.6014], ["Ga", 0.5006, 0.5012, 0.5937], ["Ga", 0.6721, 0.8397, 0.5995], ["Ga", 0.4967, 0.0011, 0.6022], ["Ga", 0.6646, 0.332, 0.602], ["Ga", 0.8361, 0.6669, 0.5993], ["Ga", 0.8351, 0.1665, 0.6002], ["N", 0.167, 0.669, 0.5864], ["N", 0.3289, 0.9987, 0.5874], ["N", 0.1698, 0.176, 0.5878], ["N", 0.3366, 0.5083, 0.5864], ["N", 0.502, 0.8376, 0.5874], ["N", 0.4986, 0.3332, 0.5865], ["N", 0.6688, 0.6684, 0.5866], ["N", 0.8358, 0.0029, 0.5845], ["N", 0.6652, 0.1659, 0.5877], ["N", 0.8297, 0.4955, 0.5863], ["N", 0.0012, 0.8359, 0.5864], ["N", 0.0067, 0.3356, 0.5881], ["Ga", 0.1667, 0.6676, 0.545], ["Ga", 0.3324, 0.9992, 0.5456], ["Ga", 0.1674, 0.1688, 0.5457], ["Ga", 0.3314, 0.5007, 0.5444], ["Ga", 0.5003, 0.8346, 0.5454], ["Ga", 0.5, 0.3314, 0.5445], ["Ga", 0.6686, 0.6685, 0.5442], ["Ga", 0.834, 0.0009, 0.5441], ["Ga", 0.6662, 0.1661, 0.5457], ["Ga", 0.8324, 0.4986, 0.5449], ["Ga", 0.0012, 0.8342, 0.545], ["Ga", 0.0014, 0.3332, 0.5458], ["N", 0.0, 0.5, 0.5312], ["N", 0.1667, 0.8333, 0.5312], ["N", 0.0, 0.0, 0.5312], ["N", 0.1667, 0.3333, 0.5312], ["N", 0.3333, 0.6667, 0.5312], ["N", 0.3333, 0.1667, 0.5312], ["N", 0.5, 0.5, 0.5312], ["N", 0.6667, 0.8333, 0.5312], ["N", 0.5, 0.0, 0.5312], ["N", 0.6667, 0.3333, 0.5312], ["N", 0.8333, 0.6667, 0.5312], ["N", 0.8333, 0.1667, 0.5312], ["Ga", 0.0, 0.5, 0.4893], ["Ga", 0.1667, 0.8333, 0.4893], ["Ga", 0.0, 0.0, 0.4893], ["Ga", 0.1667, 0.3333, 0.4893], ["Ga", 0.3333, 0.6667, 0.4893], ["Ga", 0.3333, 0.1667, 0.4893], ["Ga", 0.5, 0.5, 0.4893], ["Ga", 0.6667, 0.8333, 0.4893], ["Ga", 0.5, 0.0, 0.4893], ["Ga", 0.6667, 0.3333, 0.4893], ["Ga", 0.8333, 0.6667, 0.4893], ["Ga", 0.8333, 0.1667, 0.4893], ["N", 0.1667, 0.6667, 0.4756], ["N", 0.3333, 1.0, 0.4756], ["N", 0.1667, 0.1667, 0.4756], ["N", 0.3333, 0.5, 0.4756], ["N", 0.5, 0.8333, 0.4756], ["N", 0.5, 0.3333, 0.4756], ["N", 0.6667, 0.6667, 0.4756], ["N", 0.8333, 1.0, 0.4756], ["N", 0.6667, 0.1667, 0.4756], ["N", 0.8333, 0.5, 0.4756], ["N", 0.0, 0.8333, 0.4756], ["N", 1.0, 0.3333, 0.4756], ["Ga", 0.1667, 0.6667, 0.4337], ["Ga", 0.3333, 1.0, 0.4337], ["Ga", 0.1667, 0.1667, 0.4337], ["Ga", 0.3333, 0.5, 0.4337], ["Ga", 0.5, 0.8333, 0.4337], ["Ga", 0.5, 0.3333, 0.4337], ["Ga", 0.6667, 0.6667, 0.4337], ["Ga", 0.8333, 1.0, 0.4337], ["Ga", 0.6667, 0.1667, 0.4337], ["Ga", 0.8333, 0.5, 0.4337], ["Ga", 0.0, 0.8333, 0.4337], ["Ga", 1.0, 0.3333, 0.4337], ["N", 0.0, 0.5, 0.42], ["N", 0.1667, 0.8333, 0.42], ["N", 0.0, 0.0, 0.42], ["N", 0.1667, 0.3333, 0.42], ["N", 0.3333, 0.6667, 0.42], ["N", 0.3333, 0.1667, 0.42], ["N", 0.5, 0.5, 0.42], ["N", 0.6667, 0.8333, 0.42], ["N", 0.5, 0.0, 0.42], ["N", 0.6667, 0.3333, 0.42], ["N", 0.8333, 0.6667, 0.42], ["N", 0.8333, 0.1667, 0.42], ["Ga", 0.0, 0.5, 0.3781], ["Ga", 0.1667, 0.8333, 0.3781], ["Ga", 0.0, 0.0, 0.3781], ["Ga", 0.1667, 0.3333, 0.3781], ["Ga", 0.3333, 0.6667, 0.3781], ["Ga", 0.3333, 0.1667, 0.3781], ["Ga", 0.5, 0.5, 0.3781], ["Ga", 0.6667, 0.8333, 0.3781], ["Ga", 0.5, 0.0, 0.3781], ["Ga", 0.6667, 0.3333, 0.3781], ["Ga", 0.8333, 0.6667, 0.3781], ["Ga", 0.8333, 0.1667, 0.3781], ["N", 0.1667, 0.6667, 0.3644], ["N", 0.3333, 1.0, 0.3644], ["N", 0.1667, 0.1667, 0.3644], ["N", 0.3333, 0.5, 0.3644], ["N", 0.5, 0.8333, 0.3644], ["N", 0.5, 0.3333, 0.3644], ["N", 0.6667, 0.6667, 0.3644], ["N", 0.8333, 1.0, 0.3644], ["N", 0.6667, 0.1667, 0.3644], ["N", 0.8333, 0.5, 0.3644], ["N", 0.0, 0.8333, 0.3644], ["N", 1.0, 0.3333, 0.3644], ["H", 0.3333, 1.0, 0.3426], ["H", 0.1667, 0.1667, 0.3426], ["H", 0.3333, 0.5, 0.3426], ["H", 0.5, 0.8333, 0.3426], ["H", 0.6667, 0.6667, 0.3426], ["H", 0.6667, 0.1667, 0.3426], ["H", 0.8333, 0.5, 0.3426], ["H", 0.0, 0.8333, 0.3426], ["H", 1.0, 0.3333, 0.3426], ["Ga", 0.0043, 0.4998, 0.9944], ["Ga", 0.1687, 0.8325, 0.9994], ["Ga", 0.0007, 0.998, 0.0016], ["Ga", 0.163, 0.3262, 0.9991], ["Ga", 0.3301, 0.6678, 0.0001], ["Ga", 0.3344, 0.1666, 0.0032], ["Ga", 0.499, 0.4991, 0.0002], ["Ga", 0.6599, 0.8271, 0.9986], ["Ga", 0.4993, 0.9982, 0.0013], ["Ga", 0.6637, 0.3286, 0.003], ["Ga", 0.8365, 0.6646, 0.9992], ["Ga", 0.8311, 0.1634, 0.0011], ["N", 0.1626, 0.6638, 0.0132], ["N", 0.3325, 0.9984, 0.0143], ["N", 0.1652, 0.1656, 0.0149], ["N", 0.3297, 0.4975, 0.0123], ["N", 0.4979, 0.8307, 0.0143], ["N", 0.5001, 0.3356, 0.0154], ["N", 0.6687, 0.6644, 0.0129], ["N", 0.8299, 0.9936, 0.0128], ["N", 0.6659, 0.1638, 0.0156], ["N", 0.8366, 0.4972, 0.012], ["N", 0.0013, 0.8311, 0.0138], ["N", 0.0004, 0.3332, 0.0123], ["Ga", 0.1653, 0.6657, 0.0549], ["Ga", 0.333, 0.999, 0.0558], ["Ga", 0.1662, 0.1672, 0.0562], ["Ga", 0.3325, 0.4995, 0.0549], ["Ga", 0.4998, 0.8329, 0.0556], ["Ga", 0.5003, 0.3344, 0.0564], ["Ga", 0.6675, 0.6666, 0.055], ["Ga", 0.8322, 0.9986, 0.0551], ["Ga", 0.6664, 0.166, 0.0564], ["Ga", 0.8355, 0.5004, 0.0546], ["Ga", 0.0005, 0.8327, 0.0554], ["Ga", 0.0005, 0.3347, 0.0546], ["N", 0.0, 0.5, 0.0693], ["N", 0.1667, 0.8333, 0.0693], ["N", 0.0, 0.0, 0.0693], ["N", 0.1667, 0.3333, 0.0693], ["N", 0.3333, 0.6667, 0.0693], ["N", 0.3333, 0.1667, 0.0693], ["N", 0.5, 0.5, 0.0693], ["N", 0.6667, 0.8333, 0.0693], ["N", 0.5, 0.0, 0.0693], ["N", 0.6667, 0.3333, 0.0693], ["N", 0.8333, 0.6667, 0.0693], ["N", 0.8333, 0.1667, 0.0693], ["Ga", 0.0, 0.5, 0.1112], ["Ga", 0.1667, 0.8333, 0.1112], ["Ga", 0.0, 0.0, 0.1112], ["Ga", 0.1667, 0.3333, 0.1112], ["Ga", 0.3333, 0.6667, 0.1112], ["Ga", 0.3333, 0.1667, 0.1112], ["Ga", 0.5, 0.5, 0.1112], ["Ga", 0.6667, 0.8333, 0.1112], ["Ga", 0.5, 0.0, 0.1112], ["Ga", 0.6667, 0.3333, 0.1112], ["Ga", 0.8333, 0.6667, 0.1112], ["Ga", 0.8333, 0.1667, 0.1112], ["N", 0.1667, 0.6667, 0.1249], ["N", 0.3333, 1.0, 0.1249], ["N", 0.1667, 0.1667, 0.1249], ["N", 0.3333, 0.5, 0.1249], ["N", 0.5, 0.8333, 0.1249], ["N", 0.5, 0.3333, 0.1249], ["N", 0.6667, 0.6667, 0.1249], ["N", 0.8333, 1.0, 0.1249], ["N", 0.6667, 0.1667, 0.1249], ["N", 0.8333, 0.5, 0.1249], ["N", 0.0, 0.8333, 0.1249], ["N", 1.0, 0.3333, 0.1249], ["Ga", 0.1667, 0.6667, 0.1667], ["Ga", 0.3333, 1.0, 0.1667], ["Ga", 0.1667, 0.1667, 0.1667], ["Ga", 0.3333, 0.5, 0.1667], ["Ga", 0.5, 0.8333, 0.1667], ["Ga", 0.5, 0.3333, 0.1667], ["Ga", 0.6667, 0.6667, 0.1667], ["Ga", 0.8333, 1.0, 0.1667], ["Ga", 0.6667, 0.1667, 0.1667], ["Ga", 0.8333, 0.5, 0.1667], ["Ga", 0.0, 0.8333, 0.1667], ["Ga", 1.0, 0.3333, 0.1667], ["N", 0.0, 0.5, 0.1804], ["N", 0.1667, 0.8333, 0.1804], ["N", 0.0, 0.0, 0.1804], ["N", 0.1667, 0.3333, 0.1804], ["N", 0.3333, 0.6667, 0.1804], ["N", 0.3333, 0.1667, 0.1804], ["N", 0.5, 0.5, 0.1804], ["N", 0.6667, 0.8333, 0.1804], ["N", 0.5, 0.0, 0.1804], ["N", 0.6667, 0.3333, 0.1804], ["N", 0.8333, 0.6667, 0.1804], ["N", 0.8333, 0.1667, 0.1804], ["Ga", 0.0, 0.5, 0.2223], ["Ga", 0.1667, 0.8333, 0.2223], ["Ga", 0.0, 0.0, 0.2223], ["Ga", 0.1667, 0.3333, 0.2223], ["Ga", 0.3333, 0.6667, 0.2223], ["Ga", 0.3333, 0.1667, 0.2223], ["Ga", 0.5, 0.5, 0.2223], ["Ga", 0.6667, 0.8333, 0.2223], ["Ga", 0.5, 0.0, 0.2223], ["Ga", 0.6667, 0.3333, 0.2223], ["Ga", 0.8333, 0.6667, 0.2223], ["Ga", 0.8333, 0.1667, 0.2223], ["N", 0.1667, 0.6667, 0.236], ["N", 0.3333, 1.0, 0.236], ["N", 0.1667, 0.1667, 0.236], ["N", 0.3333, 0.5, 0.236], ["N", 0.5, 0.8333, 0.236], ["N", 0.5, 0.3333, 0.236], ["N", 0.6667, 0.6667, 0.236], ["N", 0.8333, 1.0, 0.236], ["N", 0.6667, 0.1667, 0.236], ["N", 0.8333, 0.5, 0.236], ["N", 0.0, 0.8333, 0.236], ["N", 1.0, 0.3333, 0.236], ["H", 0.3333, 1.0, 0.2578], ["H", 0.1667, 0.1667, 0.2578], ["H", 0.3333, 0.5, 0.2578], ["H", 0.5, 0.8333, 0.2578], ["H", 0.6667, 0.6667, 0.2578], ["H", 0.6667, 0.1667, 0.2578], ["H", 0.8333, 0.5, 0.2578], ["H", 0.0, 0.8333, 0.2578], ["H", 1.0, 0.3333, 0.2578], ["O", 0.8614, 0.0108, 0.8797], ["O", 0.5353, 0.5659, 0.7939], ["O", 0.8552, 0.6526, 0.6373], ["O", 0.7141, 0.8614, 0.69], ["Ta", 0.6588, 0.147, 0.9406], ["O", 0.7052, 0.8517, 0.6374], ["O", 0.1616, 0.4548, 0.7506], ["O", 0.0037, 0.5124, 0.638], ["Ta", 0.1115, 0.4093, 0.9294], ["Ta", 0.4767, 0.1865, 0.6656], ["Ta", 0.339, 0.0806, 0.8936], ["O", 0.3231, 0.3011, 0.7409], ["O", 0.3043, 0.0935, 0.7988], ["Al", 0.0221, 0.5431, 0.8685], ["Ta", 0.686, 0.6833, 0.7023], ["O", 0.4753, 0.069, 0.8682], ["N", 0.609, 0.5618, 0.7372], ["O", 0.5113, 0.184, 0.9184], ["O", 0.334, 0.6933, 0.6406], ["O", 0.1966, 0.498, 0.6962], ["O", 0.2572, 0.4188, 0.6413], ["O", 0.6834, 0.4804, 0.8325], ["N", 0.3002, 0.8978, 0.9031], ["O", 0.0372, 0.715, 0.9163], ["Ta", 0.7843, 0.3642, 0.7658], ["O", 0.5982, 0.6782, 0.9034], ["O", 0.8755, 0.6799, 0.9598], ["O", 0.3016, 0.4878, 0.9235], ["O", 0.6245, 0.2956, 0.9644], ["O", 0.8031, 0.1542, 0.9627], ["O", 0.1888, 0.2715, 0.7944], ["O", 0.5116, 0.7383, 0.7504], ["Ta", 0.3349, 0.5639, 0.6688], ["O", 0.334, 0.0062, 0.6868], ["O", 0.8684, 0.5139, 0.8856], ["N", 0.4052, 0.7821, 0.6935], ["O", 0.0356, 0.0038, 0.9626], ["N", 0.0281, 0.5083, 0.9527], ["O", 0.6682, 0.9946, 0.7305], ["Ta", 0.3109, 0.8517, 0.6679], ["O", 0.7828, 0.1317, 0.8421], ["O", 0.1427, 0.7956, 0.6419], ["Ta", 0.8603, 0.5118, 0.9245], ["Ta", 0.4772, 0.0998, 0.7844], ["N", 0.4839, 0.9712, 0.8108], ["O", 0.3359, 0.1943, 0.9646], ["O", 0.0234, 0.2655, 0.903], ["Ta", 0.854, 0.6274, 0.8229], ["O", 0.9644, 0.0012, 0.6936], ["O", 0.5935, 0.8511, 0.8623], ["O", 0.8198, 0.717, 0.7909], ["Ta", 0.5219, 0.3682, 0.7352], ["N", 0.6983, 0.18, 0.7857], ["O", 0.1546, 0.0182, 0.9179], ["Ta", 0.5003, 0.3374, 0.9391], ["O", 0.8037, 0.3222, 0.9228], ["O", 0.8364, 0.1439, 0.6385], ["O", 0.4058, 0.3397, 0.8318], ["Ta", 0.0004, 0.8453, 0.9359], ["O", 0.124, 0.6994, 0.691], ["Al", 0.5465, 0.4249, 0.8078], ["Ta", 0.6606, 0.718, 0.7724], ["O", 0.1372, 0.2854, 0.9583], ["O", 0.2439, 0.0843, 0.8595], ["O", 0.8857, 0.44, 0.6855], ["N", 0.5648, 0.3233, 0.7763], ["O", 0.3384, 0.1725, 0.6401], ["O", 0.0174, 0.6538, 0.8416], ["O", 0.4876, 0.4869, 0.96], ["Ta", 0.7452, 0.8185, 0.8784], ["O", 0.0755, 0.1752, 0.8419], ["O", 0.6115, 0.7822, 0.9609], ["O", 0.6994, 0.8882, 0.7921], ["O", 0.7877, 0.819, 0.7376], ["O", 0.4514, 0.9894, 0.641], ["O", 0.614, 0.1539, 0.6869], ["Ta", 0.9634, 0.6176, 0.6629], ["O", 0.9664, 0.5392, 0.7439], ["O", 0.8211, 0.6496, 0.69], ["O", 0.8595, 0.1464, 0.6921], ["O", 0.8105, 0.7509, 0.8499], ["Ta", 0.953, 0.2024, 0.8634], ["O", 0.3387, 0.2625, 0.9141], ["Ta", 0.4938, 0.9197, 0.885], ["O", 0.8637, 0.2776, 0.7405], ["Ta", 0.2444, 0.1798, 0.8259], ["O", 0.4832, 0.3079, 0.6954], ["O", 0.1769, 0.8335, 0.9596], ["O", 0.5101, 0.5844, 0.6802], ["Ta", 0.1327, 0.5907, 0.7269], ["O", 0.006, 0.3885, 0.8553], ["Ta", 0.2271, 0.7343, 0.9295], ["Ta", 0.8516, 0.0084, 0.7222], ["O", 0.863, 0.494, 0.7954], ["O", 0.4443, 0.0146, 0.7492], ["Ta", 0.6737, 0.0305, 0.8101], ["O", 0.6733, 0.479, 0.9238], ["O", 0.0006, 0.1257, 0.748], ["O", 0.6878, 0.3455, 0.7286], ["O", 0.5107, 0.0099, 0.9625], ["Al", 0.1868, 0.1571, 0.9432], ["Ta", 0.4693, 0.8597, 0.7314], ["Ta", 0.4792, 0.6601, 0.9339], ["O", 0.9965, 0.0103, 0.6378], ["Ta", 0.7876, 0.2669, 0.7029], ["O", 0.6438, 0.0311, 0.9088], ["Ta", 0.8492, 0.0016, 0.6585], ["Ta", 0.165, 0.2924, 0.7569], ["N", 0.4102, 0.7609, 0.912], ["O", 0.8628, 0.8216, 0.9111], ["O", 0.2663, 0.7445, 0.7456], ["O", 0.6231, 0.3052, 0.6401], ["O", 0.3205, 0.6752, 0.9607], ["O", 0.1319, 0.5651, 0.9006]]}, "definitions": "The barrier for holes is the channel's valence edge less the insulator's, and that for electrons is the insulator's conduction edge less the channel's. By our own rule, the glass's valence edge passes over one filled level for every 20 anions, which in oxides usually puts it 0.2 to 0.7 eV under the highest, and with nitrogen can put it further. Its conduction edge passes over up to as many empty levels that are spread over fewer than ten atoms.", "run_times": ["r²SCAN and HSE06 on the channel's crystal (4 atoms): 11 s on 16 vCPUs (Intel Xeon).", "melt, quench and vibrations of the glass with PET-MAD, 6 runs (102 atoms): 1,990 to 2,367 s each on 4 vCPUs (AMD EPYC).", "r²SCAN relaxation of the glass in the DFT code, 6 runs (102 atoms): 331 to 698 s each on 16 vCPUs (Intel Xeon).", "levels of the glass in the DFT code, once with HSE06 and twice with dielectric-dependent PBE0, 6 runs (102 atoms): 320 to 874 s each on 16 vCPUs (Intel Xeon).", "melt and quench of the insulator on the channel with PET-MAD, 10 runs (282 atoms): 1,051 to 4,393 s each on 16 vCPUs (AMD EPYC, Intel Xeon).", "r²SCAN relaxation of the stack in the DFT code, 10 runs (372 atoms): 509 to 1,894 s each on 16 vCPUs (Intel Xeon)."]}